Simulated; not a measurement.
{"film": "amorphous In–Zn oxide (In:Zn = 2:1)", "defect": "an oxygen vacancy", "method": "Plane-wave PAW DFT in VASP 6.6.1, with the potentials In_d, Ga_d_GW, Zn, O and H, at 450 eV, in a periodic amorphous cell of about 72 metal atoms, made self-consistent at the one k-point (¼, ¼, ¼). Each run begins with a rough one in PBEsol, which in a charged cell gives a BRMIX warning, as it starts from neutral atoms. Every run is a single point at a structure that r²SCAN relaxed in our DFT code, in a cell that a learned potential had quenched. A defect's structure is a minimum from a search about one site. It needn't be the lowest there, nor its charge the stable one. The cell has one defect for about 100 O, and a uniform background cancels any charge. Its O are matched to the perfect film's by the least movement, which also names any vacant site, and a distance from the defect is from the nearest of that site and its H. The O K edge is the absorption of X-rays by one O's 1s electron, in the dipole approximation, as the mean of three polarisations. The cell is made self-consistent, without spin, with a whole 1s electron or half of one taken from that O and from the cell, in the meta-GGA r²SCAN or LAK. With that density held, the empty levels are found at four special k-points. A line's energy is its level, plus the cost in total energy of the whole hole in the same functional, plus one constant for each method, which puts crystalline ZnO's highest peak at 537.6 eV, the median of seven published spectra, which span 1.1 eV. Lines are Gaussians, 1 eV wide at half height, and there are no vibrations or excitations of a second electron. Everything is for 528 to 548 eV. The edge is where the cross-section first reaches 0.25 Mb, the mean energy is weighted by it, and a peak is a maximum that stands out by 3% of the highest. An initial-state shift is the depth of r²SCAN's 1s level with no hole, less the mean in the perfect cell. For that, the levels of the half of the atoms that lie furthest from the defect are aligned with the perfect cell's. The O is the hydroxyl's, or at a vacancy the one within 4 Å whose level the vacancy changes most, up or down. It's compared with the O at the same site of the perfect film. A film's spectrum would be the mean over all its O. In, Ga and Zn count as bonded to O within 2.65, 2.35 and 2.5 Å, and to H within 2.45, 2.2 and 2.25, and H to O within 1.3.", "film's_making": "The film is modelled by 8 cubic, periodic and stoichiometric cells of 168 atoms, with no surface and no hydrogen of their own. A learned potential cooled each from a melt, at 30 K/ps from 1,900 to 700 K, at no pressure. Most compositions were cooled more slowly, but those like this one then tend to crystallise. r²SCAN relaxed the cells to zero pressure, though a cube keeps a shear stress of about 1 GPa, and aged them: it put a vacancy (neutral, and +2) or a proton at each O, or a hydride beside each metal atom, relaxed, undid that and relaxed again, and kept any form that was over 0.04 eV lower with no O–O or metal–metal bond. A wider search can still find lower ones. A sputtered or ALD film isn't made so, and its structure may differ.", "known_errors": "At three sites in r²SCAN with a whole hole, a 3×3×3 mesh in place of the four k-points changed the cross-section by 1% on average, and moved the edge and peaks by at most 0.1 eV, though a faint peak can come or go. No larger cell was tried, and no second code has repeated a spectrum.", "lab_check": "Six measured peaks of crystalline β-Ga₂O₃, In₂O₃ and Mg(OH)₂ were compared with our nearest ones. On the scale that we had fixed beforehand, from the highest peaks of ZnO and MgO, r²SCAN's with a whole hole were 1.0 eV off on average, or 30% of the peaks' spacing, which misses our bar of 15%. That matched different peaks of MgO, so after seeing the spectra we set the scale here on ZnO alone. On it the miss is 0.5 eV (15%) with a whole hole in either functional, which is no fresh test. Half a hole does as well on the oxides, but gives no separate first peak in the hydroxide. The heights weren't checked, and we found no measured spectrum of a film like these or of a defect.", "series": "O K edges: oxygen vacancies in amorphous In–Zn oxide (In:Zn = 2:1)", "cell": {"name": "cell 4, site 144", "atoms_with_no_defect": "In48 Zn24 O96", "side_Å": 13.02, "film's_density_g/cm³": 6.48}, "charge": "0", "metals_about_the_vacant_site_in_the_perfect_film": "In3Zn", "atoms_within_4_Å_of_the_defect_or_described_below,_by_their_numbers_in_this_cell,_xyz_in_Å": "the vacant site: 0.00 0.00 0.00; In 40: 1.47 -0.11 0.74; Zn 69: -0.99 1.51 0.26; In 24: 0.56 -0.02 -1.97; O 111: -2.38 0.19 0.03; O 91: 0.26 -1.78 1.70; O 106: 0.68 -2.07 -1.40; O 165: -0.71 1.70 2.20; In 16: -0.76 -2.82 0.11; O 125: 2.74 0.51 -1.35; O 141: 0.10 2.01 -2.45; O 103: -1.29 -0.70 -2.90; O 112: 2.98 -1.58 0.86; O 153: -1.04 3.30 -0.39; O 107: 2.76 1.51 1.52; In 11: -3.15 -0.35 -1.84; In 21: 1.20 2.06 2.86; In 46: -0.63 -1.10 3.52", "about_this_form": ["In r²SCAN this form's highest filled level lies 0.3 to 0.7 eV under the conduction edge. ", "The film doesn't go back once this defect is undone, so its changes include a lasting rearrangement."], "O": "atom 103", "is": "the most changed O within 4 Å", "neighbours_(and_how_many_O_each_metal_has)": "Zn at 2.06 Å (4 O), In at 2.17 Å (5 O), In at 2.18 Å (6 O), In at 2.18 Å (5 O)", "from_the_defect_Å": 3.25, "in_the_perfect_film": "Zn at 2.01 Å (5 O), In at 2.10 Å (6 O), In at 2.18 Å (6 O), In at 2.23 Å (6 O)", "moved_from_there_Å": 0.23, "initial-state_shift_in_r²SCAN_eV": 0.08, "of_which_the_change_from_the_perfect_film_eV": 0.53, "absorption_in_the_perfect_film": {"cross-section_in_Mb_at_every_0.5_eV_from_528_eV": {"r²SCAN, whole hole": "0.00 0.00 0.00 0.00 0.01 0.04 0.10 0.19 0.30 0.43 0.58 0.71 0.80 0.80 0.66 0.62 0.75 0.84 0.94 1.00 0.94 0.91 0.88 0.78 0.69 0.63 0.54 0.43 0.34 0.30 0.29 0.27 0.25 0.23 0.23 0.22 0.22 0.24 0.26 0.28 0.32", "r²SCAN, half a hole": "0.00 0.00 0.00 0.02 0.04 0.09 0.16 0.24 0.33 0.47 0.59 0.67 0.77 0.73 0.64 0.69 0.79 0.90 1.04 1.08 1.09 1.14 1.13 1.06 0.98 0.87 0.71 0.56 0.46 0.42 0.38 0.35 0.31 0.30 0.27 0.25 0.26 0.27 0.29 0.32 0.36", "LAK, whole hole": "0.00 0.00 0.00 0.00 0.02 0.05 0.11 0.19 0.29 0.40 0.55 0.67 0.77 0.79 0.67 0.63 0.75 0.84 0.91 0.94 0.87 0.86 0.86 0.76 0.67 0.61 0.53 0.42 0.33 0.29 0.28 0.26 0.25 0.23 0.23 0.22 0.21 0.24 0.26 0.28 0.31"}, "peaks_in_eV_(and_Mb)": {"r²SCAN, whole hole": "534.3 (0.82), 537.5 (1.00)", "r²SCAN, half a hole": "534.1 (0.78), 538.7 (1.15)", "LAK, whole hole": "534.3 (0.80), 537.4 (0.95)"}, "edge_eV": {"r²SCAN, whole hole": 531.76, "r²SCAN, half a hole": 531.58, "LAK, whole hole": 531.78}, "mean_energy_eV": {"r²SCAN, whole hole": 538.25, "r²SCAN, half a hole": 538.5, "LAK, whole hole": 538.26}}, "absorption_with_the_defect": {"cross-section_in_Mb_at_every_0.5_eV_from_528_eV": {"r²SCAN, whole hole": "0.00 0.00 0.00 0.00 0.01 0.03 0.11 0.26 0.45 0.57 0.65 0.70 0.73 0.77 0.73 0.69 0.72 0.82 0.90 0.96 1.00 1.00 0.91 0.74 0.60 0.48 0.38 0.33 0.28 0.24 0.24 0.25 0.26 0.27 0.29 0.29 0.28 0.27 0.28 0.29 0.29", "r²SCAN, half a hole": "0.00 0.00 0.00 0.01 0.03 0.09 0.22 0.38 0.48 0.56 0.63 0.69 0.80 0.79 0.72 0.71 0.76 0.85 0.99 1.12 1.27 1.32 1.18 0.99 0.84 0.67 0.53 0.43 0.35 0.32 0.32 0.33 0.33 0.34 0.34 0.33 0.31 0.31 0.33 0.32 0.32", "LAK, whole hole": "0.00 0.00 0.00 0.00 0.01 0.04 0.12 0.26 0.43 0.54 0.63 0.69 0.72 0.76 0.73 0.68 0.72 0.81 0.88 0.93 0.96 0.95 0.86 0.71 0.58 0.47 0.38 0.32 0.28 0.25 0.24 0.25 0.26 0.27 0.28 0.29 0.28 0.27 0.28 0.29 0.29"}, "peaks_in_eV_(and_Mb)": {"r²SCAN, whole hole": "534.5 (0.77), 538.3 (1.01)", "r²SCAN, half a hole": "534.2 (0.82), 538.4 (1.33)", "LAK, whole hole": "534.6 (0.76), 538.1 (0.96)"}, "edge_eV": {"r²SCAN, whole hole": 531.47, "r²SCAN, half a hole": 531.1, "LAK, whole hole": 531.47}, "mean_energy_eV": {"r²SCAN, whole hole": 538.13, "r²SCAN, half a hole": 538.3, "LAK, whole hole": 538.14}}, "change_from_the_perfect_film_eV": {"edge": {"r²SCAN, whole hole": -0.28, "r²SCAN, half a hole": -0.48, "LAK, whole hole": -0.32}, "mean energy": {"r²SCAN, whole hole": -0.12, "r²SCAN, half a hole": -0.2, "LAK, whole hole": -0.12}}, "run_times": ["r²SCAN ground state, with core levels and field gradients, in VASP, 2 runs (167 to 168 atoms): 669 to 707 s each on 16 vCPUs (AMD EPYC).", "r²SCAN single point with a core hole, and its absorption at that density, in VASP, 2 runs (167 to 168 atoms): 1,929 to 2,381 s each on 16 vCPUs (AMD EPYC, Intel Xeon).", "r²SCAN single point with half a core hole, and its absorption at that density, in VASP, 2 runs (167 to 168 atoms): 1,989 to 2,247 s each on 16 vCPUs (AMD EPYC).", "LAK single point with a core hole, and its absorption at that density, in VASP, 2 runs (167 to 168 atoms): 2,172 to 3,786 s each on 16 vCPUs (AMD EPYC, Intel Xeon).", "LAK ground state, with core levels and field gradients, in VASP, 2 runs (167 to 168 atoms): 576 to 789 s each on 16 vCPUs (Intel Xeon)."]}